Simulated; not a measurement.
{"formula": "BeSe", "space_group": "F-43m", "property": "the gap in a hybrid whose share of exact exchange follows the crystal's screening", "method": {"name": "a dielectric-dependent hybrid, starting from the crystal as relaxed in r²SCAN", "program": "dft", "run_in": "DD-r²SCANH with spin–orbit coupling", "in_general": "DD-r²SCANH is r²SCAN with a share 1/ε∞ of exact exchange at every range. Elements beyond Ni bring spin–orbit coupling, except beside some lanthanides. Zero-point motion, narrowing wide gaps by up to 1 eV, is omitted. Allowing for both, over 39 solids (Riemelmoser et al., 2026, Nat. Commun. 17, 8323) its mean error was 0.1 eV for gaps under 4.5 eV and 0.4 above. HSE06 rivals it only below 2 eV. The DFT code gives the permittivity and the levels, and our own scripts find the band edges among them.", "caveats": ["This hybrid has no fitted number, but its authors chose r²SCAN as its base by agreement with measured band gaps, and this crystal may have been among those compared."]}, "notes": ["The DFT code calculated the crystal as relaxed in r²SCAN, with no atom moved, in the dielectric-dependent hybrid DD-r²SCANH, which here is r²SCAN with 18.0% exact exchange at every range.", "That share is the inverse of the electronic permittivity, which by perturbation theory in r²SCAN is 5.57."], "values": {"band_gap_by_DD-r²SCANH_in_eV": 3.93, "excess_of_the_least_direct_gap_over_the_band_gap_by_DD-r²SCANH_in_eV": 1.99, "electronic_permittivity_by_r²SCAN": 5.57}, "structure": {"cell": {"a": 5.163}, "sites": [["Be", "4a", 0, 0, 0], ["Se", "4c", 0.25, 0.25, 0.25]], "relaxed_in": "r²SCAN", "starting_structure": "a calculated one from the Materials Project"}, "notes_on_the_results": {"notes": ["Band gap in DD-r²SCANH, with spin–orbit coupling: 3.93 eV, indirect, from Γ to X. The least direct gap is 5.92 eV, at Γ. Without the coupling the band gap is 4.08 eV."]}, "run_times": {"this_calculation": ["r²SCAN DFPT permittivity and Born charges with their ground state (2 atoms, 7×7×7 k-mesh, 8×8×8 k-mesh for the field's response in a reduced basis): 12 s on 4 vCPUs (AMD EPYC).", "r²SCAN-based global hybrid single point with band energies (2 atoms, 5×5×5 k-mesh, bands at 2 k-points): 3 s on 16 vCPUs (AMD EPYC).", "r²SCAN+SOC single point with band energies (2 atoms, 6×6×6 k-mesh, with a search for the band edges over many further k-points): 8 s on 4 vCPUs (AMD EPYC).", "r²SCAN-based global hybrid+SOC single point with band energies (2 atoms, 5×5×5 k-mesh, bands at 1 k-point): 11 s on 16 vCPUs (Intel Xeon).", "Together these used 5.1 vCPU-minutes."]}}